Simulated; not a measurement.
{"formula": "Ca2AlNbO6", "space_group": "P2_1/c", "property": "relaxed structure and ground state", "method": {"name": "revPBE+D3", "program": "dft", "in_general": "The crystal is relaxed with density functional theory in a plane-wave PAW code, using revPBE+D3, with spin. That is revPBE, a GGA functional, with the D3(BJ) correction for dispersion forces. DFT starts from a learned potential's guess (PET-MAD or PET-OMat) where that lies near the starting structure, and from the starting structure too where the guess goes far. A few collinear magnetic orders are tried wherever a moment survives, and the relaxation keeps the starting symmetry unless such an order lowers it. All this is at 0 K, for perfectly ordered crystals, without zero-point energy, spin–orbit coupling or a Hubbard U."}, "values": {"volume_Å3_per_atom": 11.08, "density_g_per_cm3": 4.43, "formation_energy_eV_per_atom": -3.007, "band_gap_eV": 3.64, "least_direct_gap_eV": 3.69, "magnetic_order": "none"}, "structure": {"cell": {"a": 5.36, "b": 5.431, "c": 9.303, "beta": 125.06}, "sites": [["Ca", "4e", 0.2412, 0.0378, 0.7489], ["Al", "2a", 0, 0, 0], ["Nb", "2d", 0.5, 0, 0.5], ["O", "4e", 0.167, 0.2156, 0.4614], ["O", "4e", 0.2453, 0.707, 0.4607], ["O", "4e", 0.3199, 0.0168, 0.245]], "relaxed_in": "revPBE+D3", "starting_structure": "a calculated one from the Open Quantum Materials Database", "before_relaxation": {"space_group": "P2_1/c", "cell": {"a": 5.363, "b": 5.446, "c": 9.312, "beta": 125.04}, "sites": [["Ca", "4e", 0.2407, 0.04, 0.7487], ["Al", "2a", 0, 0, 0], ["Nb", "2d", 0.5, 0, 0.5], ["O", "4e", 0.1633, 0.2154, 0.4607], ["O", "4e", 0.2447, 0.7045, 0.4599], ["O", "4e", 0.3197, 0.019, 0.2435]]}}, "notes_on_the_results": {"notes": ["Relaxed Ca₂AlNbO₆: space group P2_1/c, 20 atoms in the primitive cell, 11.08 Å³ per atom, 4.43 g/cm³", "Neighbours: Ca has 10 O (8 at 2.34 to 2.68 and 2 at 3.04 to 3.05 Å) [2 more O at 3.24 to 3.25 Å]. Al has 6 O (2 at 1.91 and 4 at 1.92 Å) [AlO₆ octahedron]. Nb has 6 O (2 at 1.98 and 4 at 1.99 Å) [NbO₆ octahedron]. O1 has 1 Al at 1.92 Å, 1 Nb at 1.99 Å (Al–O–Nb 155°) and 3 Ca (1 at 2.36, 1 at 2.60 and 1 at 2.65 Å). O2 has 1 Al at 1.92 Å, 1 Nb at 1.99 Å (Al–O–Nb 155°) and 3 Ca (1 at 2.37, 1 at 2.58 and 1 at 2.68 Å). O3 has 1 Al at 1.91 Å, 1 Nb at 1.98 Å (Al–O–Nb 156°) and 4 Ca (2 at 2.34 to 2.46 and 2 at 3.04 to 3.05 Å). The shortest Ca–Al distance is 3.15 Å, Ca–Nb 3.16 Å, Ca–Ca 3.76 Å and Al–Nb 3.81 Å.", "Formation energy: −3.007 eV per atom, from fcc Ca (space group Fm-3m), fcc Al (space group Fm-3m), bcc Nb (space group Im-3m) and O₂ molecules.", "Magnetism: no moments survive from a start with parallel spins.", "Band gap (revPBE+D3): 3.64 eV, indirect, from a point near k = (0.4, 0.33, −0.4) to Γ. The least direct gap is 3.69 eV, at Γ. Here k is in the reciprocal axes of the conventional cell."]}, "run_times": {"this_calculation": ["revPBE+D3 single point, 2 runs (20 atoms): 10 s (36 k-points, spin-polarised) and 13 s (200 k-points) on 4 vCPUs (AMD EPYC).", "revPBE+D3 relaxation (20 atoms, 36 k-points, 6 steps): 20 s on 4 vCPUs (AMD EPYC).", "revPBE+D3 single point with band energies (20 atoms, 36 k-points, bands at 97 k-points): 5 s on 16 vCPUs (AMD EPYC).", "revPBE+D3 single point with band energies (20 atoms, 36 k-points, bands at 32 k-points): 18 s on 4 vCPUs (Intel Xeon).", "s-dftd3, D3 dispersion energies at several volumes (20 atoms): 2 s on 4 vCPUs (AMD EPYC).", "Together these used 5.5 vCPU-minutes."]}}